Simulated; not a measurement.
{"formula": "K4NdDy3Te8", "space_group": "R-3m", "property": "vacancy", "of": {"defect": "Dy vacancy", "charge": 0}, "method": {"name": "r²SCAN+rVV10 supercell, relaxed in a fixed cell", "program": "our DFT code", "known_error": "In 25 pure metals the vacancy's energy was 0.3 eV from the measured one on average and up to 1.1 eV off, and five vacancies other than O's in compounds with a gap were 0.2 to 1.1 eV too low; no alloy or metallic compound was checked, and of magnetic compounds only two oxides, whose O vacancies were 0.3 and 0.9 eV too high."}, "notes": ["It is in a supercell of 64 atoms that repeats every 13.2 Å.", "In the compound the chemical potential of Dy is at most its element's, and wherever it is lower, the vacancy costs less by as much.", "This functional tends to spread holes that may really be localised, with a distortion and a deep level, and no starting structure was made to localise a single one.", "Only the neutral defect was calculated, though in a crystal with a gap a charged one may cost less.", "The values leave out spin–orbit coupling.", "The remaining notes are on the crystal's structure and ground state.", "Nd and Dy are calculated as trivalent, with their 4f electrons held in the core, so those moments and levels are left out. Their PAW files are pslibrary's, regenerated with an added f projector that was set by agreement with VASP.", "The gap in r²SCAN+rVV10 is typically 20 to 30% too narrow, by our tests.", "With spin–orbit coupling a gap in r²SCAN+rVV10 is usually too narrow, so it needn't be nearer the real one than the gap without.", "The ground state's values with spin–orbit coupling are our DFT code's without it, plus the changes that VASP finds in r²SCAN, since our DFT code can't add it with our PAW files that hold 4f electrons in the core."], "caution": "The crystal's structure or ground state is in some doubt; see the notes after the results.", "structure": {"cell": {"a": 8.97, "c": 24.311}, "sites": [["K", "3a", 0, 0, 0], ["K", "9e", 0.5, 0, 0], ["Nd", "3b", 0, 0, 0.5], ["Dy", "9d", 0.5, 0, 0.5], ["Te", "6c", 0, 0, 0.2368], ["Te", "18h", 0.1632, 0.8368, 0.0953]], "relaxed_in": "r²SCAN+rVV10", "starting_structure": "a calculated one from the Alexandria database"}, "values": {"formation_energy_with_its_atom_put_in_its_element_eV": 7.41, "the_same_with_no_atom_moved_eV": 7.71, "element_as": "hcp Dy (space group P6_3/mmc; taken without spin, though weak 5d moments would lower that metal by about 20 meV per atom in r²SCAN with 4f frozen)", "change_of_net_moment_without_4f_moments_muB": null}, "ground_state": {"method": "r²SCAN+rVV10", "program": "our DFT code", "energy_above_hull_meV_per_atom": 2, "magnetic_order_without_4f_moments": "none"}, "notes_on_the_results": {"notes": ["Relaxing moves the nearest atoms: 6 Te by between 0.70 Å inwards and 0.19 Å outwards. The only distance that shortens by 0.4 Å or more, to under 3.6 Å, is Te–Te, from 4.27 to 2.80 Å.", "It has no moment in this cell, where both spins share an odd number of electrons equally, though a lone vacancy would have at least one unpaired. The crystal's gap in r²SCAN+rVV10 is 1.52 eV, and the vacancy leaves 2.0 empty states in it, about 0.9 eV above the valence band, and 1.0 holes in the valence band or near it. Electrons or holes crowd the band of so small a cell, and an estimate of that, 0.02 eV, has been taken off the energy.", "A learned potential (PET-OMat) gave DFT its first guess. It also pushed the atoms around this vacancy to look for other minima, and the lowest that it reached in that way led DFT to the form that counts. Such a search can miss a still lower one. Six further starting structures for DFT had a new bond between two of the vacancy's anions, or one anion moved into the empty site. Those gave no clearly lower form. Also relaxed: the same site from a starting structure with bonded anions, 0.07 eV higher (its largest move is Te's 0.82 Å and its shortest new contact is Te–Te at 2.81 Å); the same site from its first guess, 0.16 eV higher (its largest move is Te's 0.12 Å); the same site from a starting structure with bonded anions, 0.36 eV higher (its largest move is Te's 0.79 Å and its shortest new contact is Te–Te at 2.88 Å).", "The 4f electrons of Nd and Dy are held in the core, so a vacancy's electrons or holes can't change their number here. If they do in the real crystal, the vacancy takes less energy.", "The remaining notes are on the crystal's structure and ground state.", "The ground state's band edges weren't searched for again with spin–orbit coupling, so its gap with that may be too wide."]}, "run_times": {"this_property": ["The learned potential PET-OMat, relaxations of a supercell with a vacancy (63 atoms, 1 defect position): 41 s on 16 vCPUs (AMD EPYC).", "Our DFT code, r²SCAN+rVV10 relaxation in a fixed cell, 11 runs (4 k-points): from 23 s (63 atoms, 5 steps) to 2.7 min (63 atoms, 15 steps) on 16 vCPUs, summing to 16 min.", "Our DFT code, r²SCAN+rVV10 single point, 20 runs (63 atoms): from 24 s (2×2×2 k-mesh) to 2.6 min (4 k-points, spin-polarised) on 16 vCPUs, summing to 25 min.", "Our DFT code, r²SCAN+rVV10 single point, 2 runs (16 atoms): 17 s (16 k-points) and 28 s (32 k-points) on 4 vCPUs (Intel Xeon).", "Together these used 11 vCPU-hours.", "Its runs, timed or not, include those on the perfect crystal, but not any shared ones behind its element's energy."]}}